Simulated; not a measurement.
{"formula": "TaNb14Rh", "space_group": "P4/mmm", "property": "relaxed structure and formation energy", "method": {"name": "r²SCAN", "program": "dft", "known_error": "On alloys and other crystals with few anions or none in our tests, it missed measured formation enthalpies by 0.05 eV per atom and volumes by 1.5% on average. Its competing phases and elements may have used any of our builds. Put on one zero, their energies agreed within 0.13 meV per atom in nine of ten, but about one magnetic run in fifty ended in another state."}, "notes": ["A learned potential took the relaxation's first steps, and DFT finished it. No distortion of lower symmetry was looked for, except any that an order of spins or orbitals brings, so the crystal may be unstable against one.", "The values with spin–orbit coupling rest on a further run, with no atom moved. All the others leave it out.", "The hull is built from a list of measured and predicted phases of these elements, in the same method. Most of those were relaxed by a learned potential and then loosely by DFT, which in a few left the potential's cell as it was.", "In our tests the cohesive energies of 22 transition metals missed by 0.4 eV per atom on average, and a compound carries its elements' errors in proportion.", "The states at the Fermi level are averaged over about 0.1 eV.", "A label such as Nb1 counts that element's sites, in the structure's order.", "The formation energy is relative to bcc Ta, bcc Nb and fcc Rh.", "Our list of phases has no other structure of this formula, so none was compared."], "values": {"formation_energy_eV_per_atom": -0.093, "energy_above_hull_meV_per_atom": 1, "cohesive_energy_eV_per_atom": 6.56, "band_gap_eV": 0.0, "states_at_fermi_level_per_eV_per_atom": 1.05, "unenhanced_sommerfeld_coefficient_mJ_per_K2_per_mol_of_atoms": 2.47, "density_g_per_cm3": 9.3, "volume_Å3_per_atom": 17.67, "magnetic_order": "none", "formation_energy_with_spin_orbit_eV_per_atom": -0.093, "band_gap_with_spin_orbit_eV": 0.0, "states_at_fermi_level_with_spin_orbit_per_eV_per_atom": 1.05, "dimensions_of_bonding": 3, "is_polar": false, "nearest_neighbours_Å": {"Nb–Rh": 2.82, "Nb–Nb": 2.83, "Ta–Nb": 2.85}, "neighbours": {"Ta": "14 Nb (8 at 2.85 and 6 at 3.28 Å)", "Nb1": "12 Nb (8 at 2.86 and 4 at 3.28 Å) and 2 Ta at 3.28 Å", "Nb2": "12 Nb (8 at 2.83 and 4 at 3.28 Å) and 2 Rh at 3.28 Å", "Nb3": "14 Nb (8 at 2.85 and 6 at 3.28 Å)", "Nb4": "10 Nb (8 at 2.84 and 2 at 3.28 Å), 2 Ta at 3.28 Å and 2 Rh at 3.28 Å", "Nb5": "1 Rh at 2.82 Å, 12 Nb (6 at 2.83 to 2.86 and 6 at 3.26 to 3.31 Å) and 1 Ta at 2.85 Å", "Rh": "14 Nb (8 at 2.82 and 6 at 3.28 Å)"}, "lowest_mixture_of_other_formulas": [{"formula": "Nb15Rh", "space_group": "Pm-3m", "share_of_atoms": 0.75, "formation_energy_eV_per_atom": -0.09, "structure_is_by_analogy": true}, {"formula": "Ta4Nb4Rh", "space_group": "I4/mmm", "share_of_atoms": 0.141, "formation_energy_eV_per_atom": -0.186, "structure_is_from": "Alexandria"}, {"formula": "Nb", "share_of_atoms": 0.109}], "energy_above_that_mixture_meV_per_atom": 1}, "structure": {"cell": {"a": 6.567, "c": 6.558}, "sites": [["Ta", "1a", 0, 0, 0], ["Nb", "1b", 0, 0, 0.5], ["Nb", "1d", 0.5, 0.5, 0.5], ["Nb", "2e", 0, 0.5, 0.5], ["Nb", "2f", 0, 0.5, 0], ["Nb", "8r", 0.2518, 0.2518, 0.2486], ["Rh", "1c", 0.5, 0.5, 0]], "relaxed_in": "r²SCAN", "before_relaxation": {"source": "a guess, made by putting other elements into another crystal's structure, and relaxing or resizing it with learned potentials", "space_group": "P4/mmm", "cell": {"a": 6.586, "c": 6.595}, "sites": [["Ta", "1a", 0, 0, 0], ["Nb", "1b", 0, 0, 0.5], ["Nb", "1d", 0.5, 0.5, 0.5], ["Nb", "2e", 0, 0.5, 0.5], ["Nb", "2f", 0, 0.5, 0], ["Nb", "8r", 0.2534, 0.2534, 0.2474], ["Rh", "1c", 0.5, 0.5, 0]]}}, "notes_on_the_results": {"notes": ["The relaxed crystal is itself among the listed phases, one built by analogy with a form of Nb₁₄ReRh.", "No lower state came from starting with parallel or opposed spins."]}, "run_times": {"relaxation_and_ground_state": ["The learned potential PET-MAD, first guess at the structure, which DFT may not use (16 atoms): 15 s on 4 vCPUs (AMD EPYC).", "r²SCAN single point, 12 runs (16 atoms): from 11 s (108 k-points, light settings) to 24 s (108 k-points, spin-polarised, light settings) on 4 vCPUs (AMD EPYC), summing to 4.2 min.", "r²SCAN single point, 2 runs (16 atoms): 14 s (686 k-points) and 15 s (108 k-points, spin-polarised, light settings) on 16 vCPUs (AMD EPYC).", "r²SCAN relaxation (16 atoms, 128 k-points, 5 steps): 14 s on 16 vCPUs (AMD EPYC).", "r²SCAN single point with band energies (16 atoms, 150 k-points, bands at 98 k-points): 17 s on 16 vCPUs (AMD EPYC).", "r²SCAN single point with density of states (16 atoms, 5×5×5 k-mesh, 10×10×10 k-mesh for the density of states): 12 s on 16 vCPUs (AMD EPYC).", "r²SCAN+SOC single point with density of states (16 atoms, 5×5×5 k-mesh, 10×10×10 k-mesh for the density of states): 45 s on 16 vCPUs (AMD EPYC).", "Together these used 49 vCPU-minutes."]}}